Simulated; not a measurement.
{"formula": "CaAl2", "space_group": "Fd-3m", "property": "the elastic constants, and the bulk, shear and Young's moduli", "method": {"name": "small strains, starting from the crystal as relaxed in rev-vdW-DF2", "program": "VASP 6.6.1", "run_in": "rev-vdW-DF2", "as_run": ["VASP strained the relaxed crystal, in rev-vdW-DF2."], "in_general": "The cell is strained slightly along each independent direction, its atoms are relaxed, and the elastic constants are read from the stresses, in the ground state's own method and magnetic order. The moduli are Hill's means for a dense polycrystal at 0 K. They say how a perfect crystal gives at first, and nothing of when it yields or breaks. Our DFT code, VASP or ABINIT gives the forces and stresses, and our own scripts fit the constants to them. Outside our DFT code they also relax the atoms, and they correct VASP's stress for its cutoff."}, "notes": ["VASP strained the relaxed crystal, in rev-vdW-DF2."], "structure": {"origin_choice": 2, "cell": {"a": 7.962}, "sites": [["Ca", "8a", 0.125, 0.125, 0.125], ["Al", "16d", 0.5, 0.5, 0.5]], "relaxed_in": "rev-vdW-DF2", "starting_structure": "a measured one from the Crystallography Open Database"}, "values": {"bulk_modulus_in_GPa": 58, "shear_modulus_in_GPa": 42, "Young's_modulus_in_GPa": 102}, "notes_on_the_results": {"notes": ["Elastic constants in GPa (atoms relaxed under strains of about 2%): C₁₁ = 116, C₁₂ = 29.8, C₄₄ = 41.2.", "A polycrystal, by Hill's mean: bulk modulus 58.4 GPa, shear modulus 41.9 GPa, Young's modulus 102 GPa, Poisson's ratio 0.21."]}, "run_times": {"this_calculation": ["The learned potential PET-OMat, finite-difference Hessian to precondition DFT's relaxation, 2 runs (6 atoms): 10 s each on 4 vCPUs (AMD EPYC).", "VASP, rev-vdW-DF2 relaxation in a fixed cell for the elastic constants, 2 runs (6 atoms, 12×12×12 k-mesh, 2 steps): 2.2 to 3.7 min each on 16 vCPUs (AMD EPYC).", "Together these used 97 vCPU-minutes."]}}